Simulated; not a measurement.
{"material": "amorphous Y₀.₇Sc₀.₃O₁.₀₉N₀.₂₇ on Ge", "family": "amorphous insulators on silicon, germanium and other cubic channels", "design": {"channel": "Ge", "host": "Y", "guest": "Sc", "share": 0.3, "nitrogen": 0.2}, "what": "one cell of amorphous Y₀.₇Sc₀.₃O₁.₀₉N₀.₂₇", "formula": "Sc13Y31N12O48", "method": "Quenched from the melt with the learned potential PET-MAD, which also gave the vibrations, and relaxed with its cell in r²SCAN (our DFT code). The gap with vibrations is from one snapshot, so its difference from the gap at rest is noisy. A gap is at Γ. It passes over one filled level for every 20 anions, and up to as many empty ones that are spread over fewer than ten atoms. The optical permittivity is from r²SCAN in VASP.", "check_against_measurements": {"summary": "This method failed its check, against internal photoemission from one group on 12 channels and photoemission from seven groups on silicon. Between channels, a change in the insulator's conduction edge over the channel's valence edge was 0.68 eV off (root mean square), where 0.5 was allowed and predicting no change gives 0.70. A change of insulator was 0.69 eV off for electrons, against 0.64, and 0.87 for holes, against 0.92. Without silica, both were about twice as far off as predicting no change. Against internal photoemission, the conduction edges of insulators other than silica lay 0.5 eV too low on silicon, on average, and 0.5 eV too high on germanium. Barriers for holes were 0.7 eV too high on average, and Al₂O₃'s and HfO₂'s on silicon 0.9 to 2.3 eV too high. Nine of the alloy channels weren't compared, SiGe among them. The channel's gap, which the barrier for electrons subtracts, is unchecked, as are the density, the permittivity and the bonds.", "properties": {}}, "caveats": ["By our own rule, a cell is partly crystallised if its cations' strongest Bragg peak is over half a perfect crystal's. Glassy ones have 0.15 to 0.4 of it, and some lie between.", "The hybrid's gaps of these glasses can miss those of real films by about 2 eV either way. Silica's is 9.9 eV against a measured 8.9 (Afanas'ev and Stesmans, 2000)."], "quench_ps": 13.8, "partly_crystallised": false, "density_g_cm3": 4.563, "optical_permittivity_zz": 4.425, "gap_ev": {"r2scan": 2.534, "hse06": 3.308, "dielectric_dependent_pbe0": 3.864, "dielectric_dependent_pbe0_with_vibrations": 4.5}, "cations": {"Sc": {"anions_around": 5.462, "median_bond_angstrom": 2.132}, "Y": {"anions_around": 5.839, "median_bond_angstrom": 2.303}}, "largest_force_left_ev_angstrom": 0.023, "structure_from_learned_potential": {"lattice_angstrom": [[11.616, 0.0, 0.0], [0.0, 11.616, 0.0], [0.0, 0.0, 11.616]], "sites_fractional": [["O", 0.4107, 0.4313, 0.362], ["Sc", 0.452, 0.1077, 0.4143], ["Y", 0.523, 0.8193, 0.5458], ["O", 0.8589, 0.7692, 0.5502], ["Sc", 0.9217, 0.6739, 0.1313], ["Y", 0.7888, 0.3513, 0.6735], ["O", 0.3339, 0.8873, 0.6102], ["Sc", 0.2355, 0.2864, 0.7378], ["O", 0.4138, 0.121, 0.2321], ["O", 0.6015, 0.5111, 0.9359], ["Y", 0.4719, 0.3051, 0.2009], ["O", 0.5655, 0.1648, 0.8545], ["N", 0.205, 0.3166, 0.1754], ["O", 0.8284, 0.8288, 0.1677], ["Y", 0.0952, 0.2111, 0.9832], ["Y", 0.526, 0.5651, 0.752], ["O", 0.7166, 0.5232, 0.7271], ["O", 0.7518, 0.4498, 0.4927], ["Y", 0.7369, 0.0857, 0.5386], ["O", 0.4214, 0.6789, 0.8592], ["O", 0.4908, 0.4307, 0.6047], ["Y", 0.8129, 0.4747, 0.3127], ["O", 0.6238, 0.4809, 0.2849], ["Y", 0.2613, 0.494, 0.2265], ["N", 0.2804, 0.0079, 0.3903], ["O", 0.7768, 0.0254, 0.7124], ["O", 0.9533, 0.4337, 0.6486], ["O", 0.1232, 0.1831, 0.6632], ["O", 0.9674, 0.0939, 0.9024], ["O", 0.0743, 0.1913, 0.3644], ["Y", 0.0364, 0.3058, 0.5283], ["Y", 0.3252, 0.5072, 0.5209], ["Y", 0.4404, 0.9202, 0.2356], ["O", 0.3844, 0.1961, 0.5426], ["O", 0.8832, 0.6516, 0.3081], ["N", 0.9599, 0.863, 0.7632], ["O", 0.066, 0.0129, 0.1745], ["Y", 0.2513, 0.8039, 0.4407], ["O", 0.0227, 0.8123, 0.034], ["Y", 0.6734, 0.8197, 0.0678], ["Y", 0.772, 0.8397, 0.7829], ["O", 0.1959, 0.4065, 0.6171], ["O", 0.2367, 0.0737, 0.0293], ["O", 0.6105, 0.9679, 0.1785], ["O", 0.0066, 0.4369, 0.382], ["Y", 0.9763, 0.057, 0.7138], ["Sc", 0.0281, 0.3227, 0.2458], ["O", 0.5854, 0.2147, 0.3469], ["Y", 0.584, 0.3737, 0.4516], ["Y", 0.2237, 0.1296, 0.2352], ["Sc", 0.0574, 0.6165, 0.3516], ["O", 0.4257, 0.7996, 0.3746], ["Y", 0.4894, 0.2502, 0.6907], ["Y", 0.7496, 0.1216, 0.881], ["N", 0.0629, 0.5732, 0.1795], ["Y", 0.7967, 0.8121, 0.3646], ["O", 0.4219, 0.2623, 0.0178], ["O", 0.6316, 0.7434, 0.6852], ["Y", 0.5095, 0.6356, 0.324], ["Y", 0.0222, 0.0015, 0.3756], ["N", 0.1264, 0.6889, 0.6967], ["N", 0.1714, 0.3603, 0.8807], ["O", 0.6316, 0.3317, 0.0993], ["N", 0.8279, 0.0132, 0.3766], ["Y", 0.7446, 0.6278, 0.5699], ["Sc", 0.0507, 0.7586, 0.865], ["O", 0.2106, 0.8352, 0.8967], ["O", 0.8389, 0.2957, 0.2526], ["Sc", 0.1769, 0.9069, 0.051], ["O", 0.566, 0.0, 0.4906], ["O", 0.7976, 0.5304, 0.1041], ["Y", 0.2525, 0.0545, 0.5825], ["Sc", 0.8164, 0.3091, 0.0737], ["Y", 0.4005, 0.1031, 0.936], ["Sc", 0.6121, 0.5264, 0.1102], ["Sc", 0.0785, 0.4813, 0.0268], ["Sc", 0.5852, 0.3339, 0.933], ["O", 0.6476, 0.2443, 0.5936], ["O", 0.4042, 0.6567, 0.6088], ["N", 0.5431, 0.6962, 0.1439], ["Y", 0.2989, 0.76, 0.7416], ["Sc", 0.0167, 0.8044, 0.6046], ["O", 0.7709, 0.7162, 0.9318], ["N", 0.6437, 0.7133, 0.432], ["Y", 0.7937, 0.5348, 0.9009], ["N", 0.9872, 0.3352, 0.0681], ["N", 0.7629, 0.3204, 0.8817], ["O", 0.2444, 0.5487, 0.0234], ["O", 0.0736, 0.9719, 0.5664], ["Sc", 0.3277, 0.4031, 0.9686], ["Y", 0.38, 0.6805, 0.0348], ["O", 0.7998, 0.1322, 0.0763], ["O", 0.7456, 0.9437, 0.9424], ["O", 0.3183, 0.8432, 0.1191], ["Y", 0.7219, 0.1149, 0.248], ["O", 0.43, 0.3866, 0.8224], ["O", 0.4289, 0.4808, 0.1171], ["Y", 0.0851, 0.5086, 0.7447], ["Y", 0.9123, 0.9704, 0.0572], ["O", 0.8916, 0.1986, 0.5945], ["O", 0.9927, 0.5791, 0.904], ["O", 0.3363, 0.144, 0.7694], ["O", 0.0603, 0.8006, 0.405], ["N", 0.2369, 0.6135, 0.3825]]}, "structure_after_r2scan": {"lattice_angstrom": [[11.817, -0.049, -0.274], [-0.049, 11.409, 0.149], [-0.274, 0.149, 11.552]], "sites_fractional": [["O", 0.4135, 0.4368, 0.3618], ["Sc", 0.4457, 0.1096, 0.4181], ["Y", 0.5202, 0.8142, 0.5451], ["O", 0.8668, 0.7571, 0.5416], ["Sc", 0.9118, 0.6729, 0.1235], ["Y", 0.79, 0.3501, 0.674], ["O", 0.3315, 0.8884, 0.6083], ["Sc", 0.2386, 0.2867, 0.743], ["O", 0.4121, 0.1252, 0.2343], ["O", 0.6033, 0.5078, 0.9333], ["Y", 0.4773, 0.3102, 0.2035], ["O", 0.561, 0.1587, 0.8639], ["N", 0.1994, 0.3241, 0.1735], ["O", 0.8303, 0.8336, 0.1661], ["Y", 0.0916, 0.2136, 0.982], ["Y", 0.5308, 0.5692, 0.7534], ["O", 0.7217, 0.5235, 0.7301], ["O", 0.7506, 0.4464, 0.4951], ["Y", 0.7308, 0.0861, 0.5324], ["O", 0.4327, 0.6877, 0.8609], ["O", 0.4993, 0.4344, 0.6072], ["Y", 0.811, 0.4683, 0.3136], ["O", 0.6215, 0.4738, 0.2822], ["Y", 0.261, 0.5008, 0.2245], ["N", 0.2847, 0.0111, 0.3924], ["O", 0.7759, 0.0194, 0.708], ["O", 0.9527, 0.4307, 0.6494], ["O", 0.1219, 0.1824, 0.669], ["O", 0.9632, 0.0944, 0.8989], ["O", 0.078, 0.1948, 0.3662], ["Y", 0.0327, 0.3057, 0.5299], ["Y", 0.327, 0.5035, 0.5217], ["Y", 0.4475, 0.924, 0.2423], ["O", 0.3835, 0.2013, 0.543], ["O", 0.8803, 0.648, 0.3002], ["N", 0.9622, 0.8584, 0.7605], ["O", 0.0678, 0.0165, 0.1748], ["Y", 0.2509, 0.8061, 0.4355], ["O", 0.0262, 0.8144, 0.0317], ["Y", 0.6727, 0.8266, 0.0665], ["Y", 0.7788, 0.8345, 0.7872], ["O", 0.1949, 0.4082, 0.6178], ["O", 0.233, 0.0764, 0.0284], ["O", 0.605, 0.9746, 0.1661], ["O", 0.0001, 0.4385, 0.3846], ["Y", 0.9741, 0.0558, 0.7112], ["Sc", 0.0293, 0.3326, 0.2432], ["O", 0.59, 0.2119, 0.3544], ["Y", 0.583, 0.373, 0.4562], ["Y", 0.2223, 0.1321, 0.236], ["Sc", 0.0544, 0.6147, 0.3491], ["O", 0.4221, 0.7899, 0.3741], ["Y", 0.4882, 0.2493, 0.695], ["Y", 0.7463, 0.1196, 0.8744], ["N", 0.0586, 0.5695, 0.1775], ["Y", 0.7982, 0.8094, 0.3618], ["O", 0.4205, 0.266, 0.02], ["O", 0.6361, 0.7415, 0.686], ["Y", 0.5121, 0.6324, 0.3188], ["Y", 0.0158, 0.0065, 0.3729], ["N", 0.1289, 0.6918, 0.6995], ["N", 0.1727, 0.3625, 0.881], ["O", 0.6323, 0.3218, 0.1037], ["N", 0.8241, 0.0126, 0.3754], ["Y", 0.7447, 0.6262, 0.5703], ["Sc", 0.0585, 0.7549, 0.8662], ["O", 0.2219, 0.8267, 0.906], ["O", 0.8446, 0.2917, 0.2517], ["Sc", 0.1788, 0.9068, 0.0533], ["O", 0.5599, 0.9955, 0.4864], ["O", 0.7939, 0.5175, 0.1072], ["Y", 0.2488, 0.0584, 0.5824], ["Sc", 0.8172, 0.3075, 0.0727], ["Y", 0.3981, 0.1019, 0.9464], ["Sc", 0.6134, 0.5291, 0.1066], ["Sc", 0.0817, 0.4838, 0.0258], ["Sc", 0.5832, 0.3286, 0.9375], ["O", 0.6447, 0.2396, 0.6037], ["O", 0.4015, 0.6567, 0.6137], ["N", 0.5478, 0.6989, 0.1409], ["Y", 0.3006, 0.7602, 0.7422], ["Sc", 0.0198, 0.8038, 0.6011], ["O", 0.7857, 0.7106, 0.9534], ["N", 0.6428, 0.7148, 0.43], ["Y", 0.7983, 0.5274, 0.904], ["N", 0.9832, 0.3377, 0.061], ["N", 0.7552, 0.3194, 0.885], ["O", 0.2432, 0.5588, 0.0197], ["O", 0.0718, 0.9758, 0.5643], ["Sc", 0.329, 0.4106, 0.9674], ["Y", 0.3787, 0.6909, 0.0311], ["O", 0.8, 0.1272, 0.0734], ["O", 0.7465, 0.9402, 0.9364], ["O", 0.3223, 0.849, 0.1272], ["Y", 0.7196, 0.1193, 0.2418], ["O", 0.4192, 0.3868, 0.8183], ["O", 0.4289, 0.487, 0.1146], ["Y", 0.0865, 0.5074, 0.743], ["Y", 0.916, 0.9714, 0.0557], ["O", 0.8867, 0.1987, 0.5921], ["O", 0.993, 0.5786, 0.8973], ["O", 0.3372, 0.1398, 0.772], ["O", 0.0603, 0.8031, 0.4036], ["N", 0.2302, 0.6093, 0.3844]]}, "run_times": ["r²SCAN and HSE06 on the channel's crystal in our DFT code (8 atoms): 44 s on 16 vCPUs (Intel Xeon).", "melt, quench and vibrations of the glass with PET-MAD, 6 runs (104 atoms): 2,181 to 2,234 s each on 4 vCPUs (AMD EPYC).", "r²SCAN relaxation of the glass in our DFT code, 6 runs (104 atoms): 133 to 477 s each on 16 vCPUs (AMD EPYC, Intel Xeon).", "levels of the glass in our DFT code, once with HSE06 and twice with dielectric-dependent PBE0, 6 runs (104 atoms): 210 to 479 s each on 16 vCPUs (AMD EPYC, Intel Xeon).", "melt and quench of the insulator on the channel with PET-MAD, 10 runs (228 atoms): 838 to 1,680 s each on 16 vCPUs (AMD EPYC).", "r²SCAN relaxation of the stack in our DFT code, 10 runs (228 atoms): 310 to 1,048 s each on 16 vCPUs (AMD EPYC, Intel Xeon)."]}